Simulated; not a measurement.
{"material": "amorphous Si₉₁Ba₉ oxide", "nominal_atomic_percent": {"Ba": 3.09, "O": 65.64, "Si": 31.27}, "how_its_cells_were_made": "The learned potential PET-MAD-S 1.6 cooled 6 melts of about 99 atoms (starting temperature 4200 to 4500 K) at 93 to 99 K/ps, with its pressure corrected to DFT's, to 45% of their starting temperature, and then to 300 K in a few ps. VASP, in r²SCAN+rVV10 without spin, then relaxed each glass's atoms and volume at 0 K. Springs kept the hot anions from pairing. So fast a quench leaves more disorder than a real glass has, and the composition may really crystallise or unmix.", "cell": "Number 6 of 6. One cell's values scatter about the glass's.", "atoms_in_the_cell": {"Ba": 3, "O": 65, "Si": 31}, "structure": {"method": "A learned potential's quench, last relaxed in r²SCAN+rVV10 by our DFT code.", "cubic_cell_side_angstrom": 11.342, "positions_angstrom": {"Ba": [[4.84, 5.0, 4.25], [6.61, 0.46, 5.35], [7.75, 10.68, 9.64]], "O": [[9.74, 7.55, 6.83], [4.44, 8.05, 8.04], [2.31, 2.97, 3.95], [5.1, 10.95, 0.41], [0.69, 7.47, 5.05], [3.21, 7.58, 3.95], [9.21, 7.52, 10.76], [8.37, 7.25, 1.87], [0.69, 10.97, 6.85], [1.44, 9.22, 11.01], [2.88, 7.89, 6.33], [7.77, 8.91, 5.66], [3.29, 2.97, 0.88], [2.72, 0.67, 11.2], [2.67, 3.41, 6.53], [9.27, 7.35, 4.28], [6.19, 6.79, 6.35], [1.97, 9.83, 4.82], [8.22, 5.36, 6.91], [1.6, 5.19, 4.73], [1.49, 6.17, 7.29], [5.78, 3.49, 10.33], [3.36, 10.38, 7.01], [6.12, 5.28, 8.57], [2.53, 0.97, 5.55], [10.73, 8.41, 1.27], [8.06, 5.08, 3.39], [6.06, 11.16, 3.04], [8.03, 5.14, 10.33], [0.66, 10.5, 1.93], [3.67, 0.76, 2.3], [5.92, 10.36, 7.73], [9.57, 10.48, 7.97], [3.34, 5.46, 11.22], [10.22, 9.72, 5.43], [9.27, 2.87, 4.44], [0.07, 4.09, 2.72], [5.2, 9.08, 5.6], [9.99, 3.23, 0.55], [7.73, 7.22, 8.68], [4.41, 6.89, 1.86], [1.16, 1.66, 1.71], [9.74, 0.85, 6.0], [4.98, 3.06, 7.72], [0.33, 2.6, 5.63], [3.88, 8.02, 11.03], [4.12, 9.51, 2.33], [6.58, 3.14, 4.33], [1.02, 4.28, 0.25], [3.26, 3.41, 9.28], [11.1, 0.91, 3.78], [10.72, 5.27, 6.12], [8.06, 2.68, 2.14], [9.94, 0.82, 1.48], [10.01, 5.86, 8.75], [1.91, 8.11, 1.9], [10.39, 5.8, 1.04], [4.81, 1.12, 9.64], [8.12, 1.42, 11.03], [5.82, 6.09, 11.11], [2.52, 4.95, 2.31], [6.64, 7.29, 3.91], [3.78, 5.56, 7.63], [2.21, 7.72, 9.04], [3.53, 10.12, 9.69]], "Si": [[3.44, 8.09, 2.44], [9.33, 8.4, 5.53], [6.42, 8.08, 5.35], [3.56, 3.97, 7.75], [9.7, 7.23, 0.94], [10.39, 10.81, 6.68], [10.41, 1.84, 4.92], [0.85, 9.09, 1.17], [2.7, 1.49, 1.25], [9.71, 5.96, 7.15], [4.71, 9.45, 7.23], [8.79, 6.43, 9.67], [2.74, 8.76, 10.13], [7.97, 3.41, 3.58], [4.39, 6.62, 0.25], [4.76, 2.7, 9.33], [0.79, 6.04, 5.87], [2.12, 10.84, 6.1], [1.52, 4.3, 3.41], [0.01, 0.62, 2.21], [2.96, 7.05, 7.72], [2.53, 4.39, 0.75], [4.05, 0.02, 10.57], [6.44, 4.95, 10.13], [2.13, 8.23, 4.99], [4.85, 10.95, 2.08], [6.99, 6.2, 7.61], [8.93, 2.0, 0.89], [10.99, 4.31, 1.13], [8.11, 6.7, 3.36], [1.93, 2.45, 5.46]]}}, "density": {"method": "The volume that VASP's r²SCAN+rVV10 gave after the learned potential's quench.", "known_error": "It was 4% from the measured density (root mean square) in 45 oxide glasses and dense films.", "g_per_cm3": 2.64}, "thermal_conductivity": {"method": "Calculated by the harmonic theory of Allen and Feldman, in r²SCAN+rVV10 without spin, by our plane-wave PAW DFT code. That relaxed the cell's atoms again at its volume, to 0.003 eV/Å, and found its force constants by perturbation theory, at 500 eV and Γ. They were interpolated to 4×4×4 wavevectors, with the long-ranged forces of the Born charges. A mode's diffusivity sums its couplings to the others by the heat flux, and we gave that sum's delta function a Gaussian's standard deviation of 1.5 meV, which is four spacings of the lower half of the modes. The modes have Bose–Einstein statistics, and the structure is frozen at every temperature. Anharmonicity, the long free paths of sound waves, any electrons' heat and a film's interfaces are left out.", "known_error": "It usually reads low, and it failed its check on films. For about 55 bulk oxide glasses at room temperature, it gave a median 0.8 of the measured value, and 0.65 to 1.1 for eight in ten. About a quarter of those were measured as diffusivities, which we multiplied by our own heat capacities. For 19 oxide and nitride films the median was 0.8 too, but that range was 0.5 to 1.6, and it predicted the changes between one laboratory's films no better than assuming none. In–Zn and In–Ga–Zn oxides read 0.45 to 0.75, and no oxide of Hf or Zr could be checked. Other temperatures are nearly unchecked, and the cold values can be much lower still, as Si₃N₄'s was at 100 K.", "cautions": ["Some of these results are doubtful; see the notes after them."], "at_300_k_w_per_m_k": 0.76, "along_x_y_and_z_at_300_k_w_per_m_k": [0.582, 0.95, 0.748], "by_temperature_w_per_m_k": {"100 K": 0.378, "150 K": 0.523, "200 K": 0.627, "250 K": 0.702, "300 K": 0.76, "400 K": 0.841, "500 K": 0.893, "600 K": 0.927}, "notes_on_the_results": {"cautions": ["In this cell, some interpolated modes away from Γ are imaginary, and are left out."]}}, "dielectric_response": {"method": "Perturbation theory in r²SCAN+rVV10 by our DFT code, on a shifted 2×2×2 mesh, with the ions' part from the harmonic modes at Γ. One soft mode can dominate that part in a cell.", "known_error": "These weren't themselves checked against measurements. In 356 oxide cells both constants were a median 2% above those of a method in VASP, whose static constant erred by about 25% against measured oxides. That one was 1.6 to 1.8 times too high for five of nine films with much La or Zr, and only 0.4 to 0.6 of the four highest measured constants, those of Nb₂O₅, SrTa₂O₆, LaLuO₃ and a bismuth borate.", "electronic_dielectric_constant": 2.3, "static_dielectric_constant": 5.8, "mean_born_charges_e": {"Ba": 2.59, "O": -1.64, "Si": 3.18}}, "run_times": ["r²SCAN+rVV10 relaxation, perturbation theory with a field and Allen–Feldman sums in our DFT code (99 atoms): 444 s on 16 vCPUs (Intel Xeon)."]}